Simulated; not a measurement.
{"material": "amorphous Zn₈₀Si₂₀ oxide", "nominal_atomic_percent": {"O": 54.55, "Si": 9.09, "Zn": 36.36}, "how_its_cells_were_made": "The learned potential PET-MAD-S 1.6 cooled 6 melts of about 99 atoms (starting temperature 3500 to 3900 K) at 77 to 87 K/ps, with its pressure corrected to DFT's, to 45% of their starting temperature, and then to 300 K in a few ps. VASP, in r²SCAN+rVV10 without spin, then relaxed each glass's atoms and volume at 0 K. Springs kept the hot anions from pairing. So fast a quench leaves more disorder than a real glass has, and the composition may really crystallise or unmix.", "cell": "Number 4 of 6. One cell's values scatter about the glass's.", "atoms_in_the_cell": {"O": 54, "Si": 9, "Zn": 36}, "structure": {"method": "A learned potential's quench, last relaxed in r²SCAN+rVV10 by our DFT code.", "cubic_cell_side_angstrom": 10.564, "positions_angstrom": {"O": [[2.7, 3.35, 9.92], [1.04, 0.73, 9.68], [2.01, 7.37, 7.95], [9.55, 2.42, 1.26], [9.97, 5.34, 9.79], [10.54, 9.55, 4.7], [6.13, 9.8, 8.77], [8.89, 6.15, 4.17], [3.3, 9.12, 0.12], [10.29, 0.89, 6.57], [0.87, 8.17, 2.39], [7.9, 7.8, 10.16], [2.86, 2.19, 7.31], [8.87, 10.29, 0.9], [5.86, 9.97, 1.2], [3.71, 5.34, 7.91], [3.1, 8.71, 4.21], [7.95, 4.18, 8.43], [4.74, 4.14, 0.68], [4.56, 7.94, 7.51], [7.41, 1.9, 6.68], [6.12, 6.02, 4.69], [8.26, 9.81, 5.89], [4.83, 4.03, 3.41], [3.48, 6.58, 5.72], [6.49, 1.91, 1.43], [0.49, 8.49, 10.21], [7.21, 7.21, 6.96], [2.82, 6.16, 3.29], [4.12, 1.43, 0.47], [5.3, 3.84, 6.01], [10.31, 8.9, 7.32], [7.28, 3.72, 4.07], [2.77, 10.19, 7.74], [2.76, 6.01, 0.61], [6.08, 9.06, 4.65], [9.95, 2.62, 4.23], [5.4, 2.81, 9.13], [4.73, 0.51, 6.21], [5.34, 7.0, 9.93], [4.46, 0.92, 3.01], [7.6, 0.58, 3.76], [2.11, 3.12, 2.34], [5.79, 6.83, 1.98], [0.13, 4.96, 2.25], [2.19, 3.58, 5.06], [8.16, 1.33, 9.42], [10.4, 3.22, 8.21], [1.18, 0.33, 2.09], [2.38, 0.75, 5.17], [8.3, 8.57, 3.4], [9.83, 5.62, 7.14], [7.53, 4.51, 0.78], [1.05, 6.96, 4.99]], "Si": [[2.58, 7.2, 4.49], [7.59, 9.64, 4.38], [5.88, 4.43, 4.62], [9.53, 4.6, 8.38], [5.25, 0.85, 1.58], [3.38, 6.84, 7.35], [4.24, 2.93, 10.27], [3.17, 0.74, 6.63], [9.91, 9.92, 6.12]], "Zn": [[4.48, 10.13, 4.44], [9.67, 7.29, 9.87], [7.4, 9.9, 10.27], [6.89, 6.28, 0.35], [7.28, 2.94, 10.05], [7.16, 6.99, 3.32], [9.04, 1.79, 7.77], [0.88, 2.13, 5.46], [4.18, 9.36, 8.88], [8.12, 2.08, 4.9], [10.39, 9.38, 1.41], [6.58, 7.77, 8.61], [1.16, 9.45, 8.64], [4.22, 5.65, 2.1], [1.59, 9.87, 3.68], [2.35, 0.24, 0.54], [6.39, 3.4, 7.5], [5.67, 7.56, 5.88], [10.15, 7.64, 3.74], [9.86, 1.09, 10.36], [6.29, 3.74, 2.06], [1.91, 7.69, 0.78], [4.01, 5.63, 9.78], [8.24, 1.14, 2.04], [1.53, 2.34, 8.72], [4.95, 8.28, 0.87], [8.37, 6.25, 5.98], [1.81, 4.39, 0.92], [6.41, 0.34, 7.26], [1.56, 4.7, 3.6], [9.47, 4.37, 0.9], [9.39, 4.4, 3.72], [0.46, 2.09, 2.5], [3.4, 2.52, 3.66], [3.38, 3.95, 6.55], [0.48, 7.11, 6.84]]}}, "density": {"method": "The volume that VASP's r²SCAN+rVV10 gave after the learned potential's quench.", "known_error": "It was 4% from the measured density (root mean square) in 45 oxide glasses and dense films.", "g_per_cm3": 4.89}, "thermal_conductivity": {"method": "Calculated by the harmonic theory of Allen and Feldman, in r²SCAN+rVV10 without spin, by our plane-wave PAW DFT code. That relaxed the cell's atoms again at its volume, to 0.003 eV/Å, and found its force constants by perturbation theory, at 500 eV and Γ. They were interpolated to 4×4×4 wavevectors, with the long-ranged forces of the Born charges. A mode's diffusivity sums its couplings to the others by the heat flux, and we gave that sum's delta function a Gaussian's standard deviation of 1 meV, which is four spacings of the lower half of the modes. The modes have Bose–Einstein statistics, and the structure is frozen at every temperature. Anharmonicity, the long free paths of sound waves, any electrons' heat and a film's interfaces are left out.", "known_error": "It usually reads low, and it failed its check on films. For about 55 bulk oxide glasses at room temperature, it gave a median 0.8 of the measured value, and 0.65 to 1.1 for eight in ten. About a quarter of those were measured as diffusivities, which we multiplied by our own heat capacities. For 19 oxide and nitride films the median was 0.8 too, but that range was 0.5 to 1.6, and it predicted the changes between one laboratory's films no better than assuming none. In–Zn and In–Ga–Zn oxides read 0.45 to 0.75, and no oxide of Hf or Zr could be checked. Other temperatures are nearly unchecked, and the cold values can be much lower still, as Si₃N₄'s was at 100 K.", "at_300_k_w_per_m_k": 0.731, "along_x_y_and_z_at_300_k_w_per_m_k": [0.739, 0.717, 0.738], "by_temperature_w_per_m_k": {"100 K": 0.452, "150 K": 0.57, "200 K": 0.645, "250 K": 0.696, "300 K": 0.731, "400 K": 0.776, "500 K": 0.802, "600 K": 0.818}}, "dielectric_response": {"method": "Perturbation theory in r²SCAN+rVV10 by our DFT code, on a shifted 2×2×2 mesh, with the ions' part from the harmonic modes at Γ. One soft mode can dominate that part in a cell.", "known_error": "These weren't themselves checked against measurements. In 356 oxide cells both constants were a median 2% above those of a method in VASP, whose static constant erred by about 25% against measured oxides. That one was 1.6 to 1.8 times too high for five of nine films with much La or Zr, and only 0.4 to 0.6 of the four highest measured constants, those of Nb₂O₅, SrTa₂O₆, LaLuO₃ and a bismuth borate.", "electronic_dielectric_constant": 3.58, "static_dielectric_constant": 10.8, "mean_born_charges_e": {"O": -1.92, "Si": 3.18, "Zn": 2.09}}, "run_times": ["r²SCAN+rVV10 relaxation, perturbation theory with a field and Allen–Feldman sums in our DFT code (99 atoms): 572 s on 16 vCPUs (AMD EPYC)."]}